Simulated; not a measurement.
{"formula": "YFeIr", "space_group": "Imma", "property": "band gap", "method": {"name": "HSE06, without phonons or spin–orbit coupling", "program": "dft", "known_error": "In our tests HSE06 closed several narrow gaps, of up to 0.3 eV, and an optical one of 0.75 eV. A zero can also be false where the real crystal has a lower symmetry."}, "notes": ["The remaining notes are on the crystal's structure and ground state.", "r²SCAN puts the magnetic metals Cr, Fe and Co too low in energy beside many of their compounds, so one that has been made can seem unstable, most of all where that element is among its competing phases.", "r²SCAN can give a metal moments that are too large, or that the real one lacks, and can choose the wrong order."], "values": {"band_gap_eV": 0.0}, "structure": {"cell": {"a": 5.097, "b": 5.591, "c": 7.292}, "sites": [["Y", "4e", 0, 0.25, 0.6247], ["Fe", "4c", 0.25, 0.25, 0.25], ["Ir", "4a", 0, 0, 0]], "relaxed_in": "r²SCAN", "starting_structure": "a calculated one, made by putting other elements into a structure from the Materials Project or the Crystallography Open Database and relaxing it with the learned potential PET-OMat"}, "ground_state": {"method": "r²SCAN", "program": "dft", "energy_above_hull_meV_per_atom": 4, "band_gap_eV": 0.0, "band_gap_with_spin_orbit_eV": 0.0, "magnetic_order": "ferromagnetic"}, "notes_on_the_results": {"notes": ["Neither spin has a gap at the Fermi level in HSE06."]}, "run_times": {"this_property": ["HSE06 single point with band energies (6 atoms, 180 k-points, bands at 9 k-points, spin-polarised): 4.2 min on 16 vCPUs (AMD EPYC).", "HSE06 single point, with its SCF unconverged, 2 runs (6 atoms, 180 k-points, spin-polarised): 54 s to 1.7 min each on 16 vCPUs (AMD EPYC).", "Together these used 1.8 vCPU-hours."]}}